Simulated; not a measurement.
{"series": "Guests making the same hops into vacancies of amorphous TiN, in which only the guest changes", "guest": "Zr", "host": "amorphous TiN", "what": "One Zr atom on a site of Ti, hopping into a vacancy of that site's element beside it. A real glass needn't diffuse by vacancies, which can close up, above all when it's warm.", "method": "Plane-wave PAW DFT in our DFT code, in neutral cells at the host's own lattice, with a Gaussian smearing of 0.1 eV and no vibrational terms. r²SCAN relaxed the atoms to about 0.025 eV/Å, and ran climbing-image elastic bands to 0.06, at the one k-point (¼, ¼, ¼) and without the program's default test that a top has only one unstable direction. Its energies are single points with a search for lower electronic states, on a shifted 2×2×2 mesh, with a smooth cutoff centred on 510 eV, and are extrapolated to no smearing. PBEsol and RPBE have the same structures, scaled to the host's volume in that functional, with no relaxation or search of their own, so a very low barrier can come out negative. They start from r²SCAN's state, or for a foreign guest from V to Ni afresh, with a moment on it.", "search": "The learned potential PET-MAD-S 1.6 tried 16 random vacancies, each with up to three of its nearest like atoms. 15 stayed open at both ends of a hop with a barrier, and each took its easiest such hop. r²SCAN ran 8 of them for the host's own atom, and these are among those that it confirmed. So they aren't a fair sample of all its sites, and probably favour that atom over a guest. A guest starts from that atom's band. The potential also relaxed three bowed paths for it, and r²SCAN ran the lowest that went another way, if that was about as low. Other neighbours' hops, and the vacancy's way back round the guest, weren't tried.", "definitions": "The substitution energy is that of exchanging a host atom for the guest, with both elements as reservoirs. It and the binding count from any lower state to which the host relaxed once its atom was put back (host_settled_by_eV). A vacancy's formation energy is against its own element too. The binding is positive where the guest makes the vacancy cheaper to form. The barrier is the path's top over its start. The activation over the host's own atom is the guest's barrier, less that atom's on the same hop and less the binding. An element's reference is its crystal, relaxed in each functional: hexagonal close-packed Zr; hexagonal close-packed Ti. A rate is (kT/h) exp(−barrier/kT), with that prefactor assumed, for a guest that is already at the start. It ignores the hop back, and so is no rate of diffusion. Neighbours lie within 0.45 Å of the sum of the two covalent radii. Charges and volumes are Bader's, and are null where the program warned of unstable basins at or beside the guest, and for Be, whose charges proved erratic. Moments are Hirshfeld's, and in a host that is otherwise no magnet a small one on the cell alone may be an artefact. atoms_near lists those within 3.6 Å of the guest, by their x, y and z from it in Å. band is at the one k-point, and gives each image's distance of the guest from its start in Å, and its energy in eV. Of the other bands, an unfinished one was usually stopped as too high, so its top is no saddle, and one to no well ends under 0.05 eV below its top. band's_warnings are the program's own codes. estimated_change_at_a_relaxed_volume_eV comes from the pressures and the bulk modulus, and isn't included in any value.", "lab_check": "This sort of host hasn't been checked. In metallic glasses, changes between guests in the main method's mean activation over the host's own atom missed those in measured activation energies of diffusion by 105% of their size.", "known_errors": "Sites differ, and one guest's barriers in one host scatter by a median 60% of their mean. A missed path leaves a barrier too high. Twice as many bowed paths from another seed moved 48 barriers by a mean of 0.000 eV (0.0% of their mean size). Going from the one k-point to the mesh moved 1309 barriers of voids and vacancies by a mean of 0.05 eV (5% of their mean size), and a 3×3×3 mesh then moved 16 voids' barriers by a mean of 0.02 eV (1% of their mean size). VASP's r²SCAN, on the same structures, differed from 23 barriers by a mean of 0.005 eV (0.5% of their mean size). The test of a top's order left 13 voids' barriers unchanged, 12 of them in metallic glasses. Three more, in trial cells of nitrides, gave no comparison, as the repeat found a lower start. No larger cell was tried.", "the_host": {"cells": "2 periodic cells with no surface, chosen from four or five for a low energy and no strong Bragg peak, though so small a cell can be partly ordered or demixed. Learned potentials quenched them from the melt (PET-MAD-S 1.6 at about 700 and 2000 K/ps), with springs to keep hot anions from pairing. The learned PET-MAD-S 1.6 annealed each briefly and kept whichever of 340 or more local disturbances, swaps of unlike atoms among them, lowered it, and r²SCAN relaxed it to about zero stress. Such a glass can still settle further, and a deposited film can be more porous, less pure or crystalline.", "atoms_in_a_cell": {"N": 60, "Ti": 60}, "in_r²SCAN_without_spin": {"density_g_cm3": 4.77, "one_cell's_rough_bulk_modulus_GPa": 200, "states_at_the_Fermi_level_per_eV_and_atom": 0.4, "mean_Bader_charges_e": {"N": -1.73, "Ti": 1.73}}}, "over_the_hops": {"on_Ti_sites": {"substitution_energy_eV": {"count": 4, "mean": {"r²SCAN": 0.0, "PBEsol": -0.02, "RPBE": -0.03}, "r²SCAN's_range": [-0.17, 0.19], "r²SCAN's_standard_error": 0.08, "methods'_agreement_beyond_0.05_eV": {"on_each_member's_sign": {"agree": 3, "disagree": 0, "too_close_to_tell": 1}, "on_each_pair's_order": {"agree": 6, "disagree": 0}}}, "binding_to_the_vacancy_eV": {"count": 3, "mean": {"r²SCAN": 0.13, "PBEsol": 0.14, "RPBE": 0.15}, "r²SCAN's_range": [-0.3, 0.39], "r²SCAN's_standard_error": 0.22, "methods'_agreement_beyond_0.05_eV": {"on_each_member's_sign": {"agree": 3, "disagree": 0}, "on_each_pair's_order": {"agree": 3, "disagree": 0}}}, "barrier_eV": {"count": 4, "mean": {"r²SCAN": 1.51, "PBEsol": 1.61, "RPBE": 1.39}, "r²SCAN's_range": [1.18, 2.09], "r²SCAN's_standard_error": 0.21, "methods'_agreement_beyond_0.05_eV": {"on_each_member's_sign": {"agree": 4, "disagree": 0}, "on_each_pair's_order": {"agree": 5, "disagree": 0, "too_close_to_tell": 1}}}, "activation_over_the_host's_own_atom_eV": {"count": 3, "mean": {"r²SCAN": 0.01, "PBEsol": 0.04, "RPBE": 0.07}, "r²SCAN's_range": [-0.5, 0.33], "r²SCAN's_standard_error": 0.25, "methods'_agreement_beyond_0.05_eV": {"on_each_member's_sign": {"agree": 3, "disagree": 0}, "on_each_pair's_order": {"agree": 3, "disagree": 0}}}}}, "hops": [{"hop": 1, "cell": 1, "between_sites_of": "Ti", "no_binding": "Beside the vacancy the guest led to an arrangement that is lower for the host's own atom too, and that gain would count as binding.", "barrier_eV": {"r²SCAN": 1.22, "PBEsol": 1.29, "RPBE": 1.13}, "end_over_start_eV": {"r²SCAN": 0.64, "PBEsol": 0.63, "RPBE": 0.53}, "substitution_energy_eV": {"r²SCAN": -0.17, "PBEsol": -0.2, "RPBE": -0.21}, "barrier_of_the_host's_own_atom_eV": {"r²SCAN": 0.94, "PBEsol": 0.95, "RPBE": 0.81}, "log10_of_the_hop's_rate_per_s": {"100 °C": {"r²SCAN": -3.6, "PBEsol": -4.5, "RPBE": -2.3, "spread": 2.2}, "400 °C": {"r²SCAN": 4.0, "PBEsol": 3.5, "RPBE": 4.7, "spread": 1.2}}, "in_r²SCAN": {"with_no_vacancy": {"distance_from_the_site_Å": 0.0, "neighbours": {"N": {"count": 6, "shortest_Å": 2.12, "mean_Å": 2.24}, "Ti": {"count": 12, "shortest_Å": 2.72, "mean_Å": 3.3}}, "charge_e": 2.12, "volume_Å³": 11.4, "moment_μB": 0.0}, "at_the_start": {"neighbours": {"N": {"count": 6, "shortest_Å": 2.14, "mean_Å": 2.25}, "Ti": {"count": 9, "shortest_Å": 2.74, "mean_Å": 3.2}}, "charge_e": 2.21, "volume_Å³": 11.5, "moment_μB": 0.0, "atoms_near": "N -2.13 -0.07 -0.11; N 1.49 -0.80 1.35; N 1.15 -0.57 -1.73; N -0.09 2.07 -0.61; N -0.60 -2.36 0.04; N -0.21 1.34 2.06; Ti -1.88 1.87 0.69; Ti 2.86 -0.87 -0.28; Ti 0.29 -0.41 3.01; Ti 0.13 -2.49 -1.81; Ti 1.13 -2.76 0.99; Ti 0.48 3.02 1.14; Ti -2.45 -2.19 -0.71; N 3.13 1.16 -0.39; Ti 2.28 0.98 -2.42"}, "at_the_top": {"neighbours": {"N": {"count": 6, "shortest_Å": 2.03, "mean_Å": 2.4}, "Ti": {"count": 11, "shortest_Å": 2.82, "mean_Å": 3.34}}, "charge_e": 2.14, "volume_Å³": 12.5, "moment_μB": 0.0, "atoms_near": "N 0.13 2.00 0.32; N 1.58 -0.79 -1.04; N -1.85 -0.30 0.89; N -1.48 0.57 -2.11; N -0.34 -2.63 0.84; Ti -1.55 1.56 1.77; N 1.66 -0.90 2.11; Ti 0.42 -2.74 -1.01; Ti -3.01 0.27 -0.76; Ti 3.06 -1.01 0.57; Ti 2.74 0.79 -1.67; Ti -2.18 -2.49 0.14; Ti -0.88 -1.17 -3.03; N -0.05 1.29 3.15; N -2.69 2.17 0.10"}, "moving_most_across_the_top": "the guest", "at_the_end": {"neighbours": {"N": {"count": 4, "shortest_Å": 2.04, "mean_Å": 2.1}, "Ti": {"count": 9, "shortest_Å": 2.89, "mean_Å": 3.2}}, "charge_e": 2.05, "volume_Å³": 12.7, "moment_μB": 0.0}, "jump_Å": 1.68, "neighbours_left_behind": 6, "other_atoms_that_moved_over_1_Å": [], "band": [[0.0, 0.0], [0.1, 0.08], [0.2, 0.32], [0.5, 0.79], [0.9, 1.27], [1.4, 0.83], [1.7, 0.69]], "moved_with_spin": false, "rise_in_the_cell's_pressure_from_start_to_top_GPa": 0.2, "estimated_change_at_a_relaxed_volume_eV": {"barrier": -0.01}}}, {"hop": 2, "cell": 1, "between_sites_of": "Ti", "barrier_eV": {"r²SCAN": 1.55, "PBEsol": 1.54, "RPBE": 1.31}, "end_over_start_eV": {"r²SCAN": 0.04, "PBEsol": 0.0, "RPBE": -0.08}, "substitution_energy_eV": {"r²SCAN": -0.1, "PBEsol": -0.08, "RPBE": -0.12}, "binding_to_the_vacancy_eV": {"r²SCAN": 0.31, "PBEsol": 0.32, "RPBE": 0.28}, "activation_over_the_host's_own_atom_eV": {"r²SCAN": 0.19, "PBEsol": 0.07, "RPBE": 0.22}, "barrier_of_the_host's_own_atom_eV": {"r²SCAN": 1.05, "PBEsol": 1.15, "RPBE": 0.8}, "vacancy's_formation_energy_with_no_guest_eV": {"r²SCAN": 2.95, "PBEsol": 3.41, "RPBE": 2.58}, "log10_of_the_hop's_rate_per_s": {"100 °C": {"r²SCAN": -8.0, "PBEsol": -7.9, "RPBE": -4.8, "spread": 3.2}, "400 °C": {"r²SCAN": 1.5, "PBEsol": 1.6, "RPBE": 3.3, "spread": 1.8}}, "in_r²SCAN": {"with_no_vacancy": {"distance_from_the_site_Å": 0.0, "neighbours": {"N": {"count": 5, "shortest_Å": 2.13, "mean_Å": 2.26}, "Ti": {"count": 12, "shortest_Å": 2.85, "mean_Å": 3.21}}, "charge_e": 1.81, "volume_Å³": 13.1, "moment_μB": 0.0}, "at_the_start": {"neighbours": {"N": {"count": 5, "shortest_Å": 2.11, "mean_Å": 2.27}, "Ti": {"count": 11, "shortest_Å": 2.9, "mean_Å": 3.26}}, "charge_e": 1.91, "volume_Å³": 13.4, "moment_μB": 0.0, "atoms_near": "N 1.31 1.37 -0.93; N -0.17 -1.28 -1.71; N 0.73 -1.70 1.33; N -1.52 1.56 0.77; N -2.03 -1.35 0.52; Ti -0.44 -2.86 -0.17; Ti -0.58 1.38 2.59; Ti -1.17 -1.59 2.28; Ti -2.92 0.32 1.06; Ti 2.65 -1.65 0.60; Ti 0.40 0.21 -3.16; Ti 2.49 1.82 1.02; Ti 3.03 0.45 -1.38; Ti 1.41 -2.39 -2.23; Ti 1.62 -0.83 3.09"}, "at_the_top": {"neighbours": {"N": {"count": 4, "shortest_Å": 2.0, "mean_Å": 2.24}, "Ti": {"count": 8, "shortest_Å": 2.94, "mean_Å": 3.29}}, "charge_e": 2.02, "volume_Å³": 14.7, "moment_μB": 0.0, "atoms_near": "N 1.99 -0.12 0.11; N -1.06 0.30 1.73; N -0.63 0.03 -2.05; N 0.41 -2.60 -0.90; Ti 1.04 -1.33 -2.41; Ti -2.50 -0.40 -1.57; Ti 2.51 1.91 -0.22; N 0.95 2.59 -1.58; Ti -2.41 -1.10 1.87; N -1.01 3.06 0.78; Ti 0.39 1.50 -3.01; Ti -0.03 0.04 3.44; N -1.58 -2.78 1.37; Ti -1.64 2.13 2.34"}, "moving_most_across_the_top": "the guest", "at_the_end": {"neighbours": {"N": {"count": 5, "shortest_Å": 2.14, "mean_Å": 2.21}, "Ti": {"count": 11, "shortest_Å": 2.81, "mean_Å": 3.3}}, "charge_e": 2.01, "volume_Å³": 13.2, "moment_μB": 0.0}, "jump_Å": 2.58, "neighbours_left_behind": 10, "other_atoms_that_moved_over_1_Å": [], "band": [[0.0, 0.0], [0.1, 0.11], [0.4, 0.24], [0.8, 0.38], [1.2, 0.96], [1.7, 1.61], [2.3, 0.49], [2.6, 0.11]], "moved_with_spin": false, "rise_in_the_cell's_pressure_from_start_to_top_GPa": 1.01, "estimated_change_at_a_relaxed_volume_eV": {"barrier": -0.05}}}, {"hop": 3, "cell": 2, "between_sites_of": "Ti", "barrier_eV": {"r²SCAN": 2.09, "PBEsol": 2.33, "RPBE": 1.98}, "end_over_start_eV": {"r²SCAN": 0.09, "PBEsol": 0.2, "RPBE": 0.13}, "substitution_energy_eV": {"r²SCAN": 0.19, "PBEsol": 0.2, "RPBE": 0.14}, "binding_to_the_vacancy_eV": {"r²SCAN": 0.39, "PBEsol": 0.42, "RPBE": 0.38}, "activation_over_the_host's_own_atom_eV": {"r²SCAN": -0.5, "PBEsol": -0.34, "RPBE": -0.33}, "barrier_of_the_host's_own_atom_eV": {"r²SCAN": 2.2, "PBEsol": 2.25, "RPBE": 1.92}, "vacancy's_formation_energy_with_no_guest_eV": {"r²SCAN": 2.98, "PBEsol": 3.53, "RPBE": 2.64}, "log10_of_the_hop's_rate_per_s": {"100 °C": {"r²SCAN": -15.3, "PBEsol": -18.6, "RPBE": -13.8, "spread": 4.8}, "400 °C": {"r²SCAN": -2.5, "PBEsol": -4.3, "RPBE": -1.6, "spread": 2.7}}, "in_r²SCAN": {"with_no_vacancy": {"distance_from_the_site_Å": 0.1, "neighbours": {"N": {"count": 6, "shortest_Å": 2.12, "mean_Å": 2.29}, "Ti": {"count": 11, "shortest_Å": 2.74, "mean_Å": 3.17}}, "charge_e": 1.98, "volume_Å³": 11.9, "moment_μB": 0.0}, "at_the_start": {"neighbours": {"N": {"count": 5, "shortest_Å": 2.1, "mean_Å": 2.16}, "Ti": {"count": 12, "shortest_Å": 3.1, "mean_Å": 3.31}}, "charge_e": 2.16, "volume_Å³": 11.8, "moment_μB": 0.0, "atoms_near": "N 0.65 -1.84 0.79; N -0.54 1.34 1.53; N -1.89 -0.94 0.11; N 1.61 1.41 -0.64; N -0.50 0.38 -2.15; N -0.49 -2.43 -1.83; Ti -1.21 -2.81 0.50; Ti 2.44 -1.40 1.36; Ti 0.20 2.37 -2.05; Ti 1.37 -2.66 -1.02; Ti 0.02 3.07 0.75; Ti 2.73 1.38 1.09; Ti 0.21 -1.11 -3.11; Ti -2.54 -1.24 -1.76; Ti 3.01 0.06 -1.61; Ti -2.39 1.43 2.03; Ti 0.76 1.32 3.10"}, "at_the_top": {"neighbours": {"N": {"count": 5, "shortest_Å": 2.02, "mean_Å": 2.3}, "Ti": {"count": 10, "shortest_Å": 2.94, "mean_Å": 3.34}}, "charge_e": 2.24, "volume_Å³": 12.8, "moment_μB": 0.0}, "moving_most_across_the_top": "the guest", "at_the_end": {"neighbours": {"N": {"count": 6, "shortest_Å": 2.13, "mean_Å": 2.22}, "Ti": {"count": 10, "shortest_Å": 2.97, "mean_Å": 3.19}}, "charge_e": 2.25, "volume_Å³": 11.2, "moment_μB": 0.0}, "jump_Å": 2.32, "neighbours_left_behind": 9, "other_atoms_that_moved_over_1_Å": [], "band": [[0.0, 0.0], [0.1, 0.16], [0.2, 0.24], [0.4, 0.59], [0.7, 0.95], [1.3, 2.17], [2.0, 0.45], [2.3, 0.09]], "moved_with_spin": false, "rise_in_the_cell's_pressure_from_start_to_top_GPa": 1.23, "estimated_change_at_a_relaxed_volume_eV": {"barrier": -0.04}}}, {"hop": 4, "cell": 2, "between_sites_of": "Ti", "barrier_eV": {"r²SCAN": 1.18, "PBEsol": 1.28, "RPBE": 1.14}, "end_over_start_eV": {"r²SCAN": -0.66, "PBEsol": -0.62, "RPBE": -0.51}, "substitution_energy_eV": {"r²SCAN": 0.08, "PBEsol": 0.01, "RPBE": 0.07}, "binding_to_the_vacancy_eV": {"r²SCAN": -0.3, "PBEsol": -0.33, "RPBE": -0.22}, "activation_over_the_host's_own_atom_eV": {"r²SCAN": 0.33, "PBEsol": 0.4, "RPBE": 0.31}, "barrier_of_the_host's_own_atom_eV": {"r²SCAN": 1.16, "PBEsol": 1.21, "RPBE": 1.05}, "vacancy's_formation_energy_with_no_guest_eV": {"r²SCAN": 2.35, "PBEsol": 2.69, "RPBE": 1.91}, "log10_of_the_hop's_rate_per_s": {"100 °C": {"r²SCAN": -3.1, "PBEsol": -4.4, "RPBE": -2.5, "spread": 1.9}, "400 °C": {"r²SCAN": 4.3, "PBEsol": 3.5, "RPBE": 4.6, "spread": 1.1}}, "host_settled_by_eV": {"r²SCAN": 0.24}, "in_r²SCAN": {"with_no_vacancy": {"distance_from_the_site_Å": 0.3, "neighbours": {"N": {"count": 5, "shortest_Å": 2.13, "mean_Å": 2.23}, "Ti": {"count": 10, "shortest_Å": 2.89, "mean_Å": 3.18}}, "charge_e": 1.89, "volume_Å³": 13.5, "moment_μB": 0.0}, "at_the_start": {"neighbours": {"N": {"count": 5, "shortest_Å": 2.04, "mean_Å": 2.23}, "Ti": {"count": 9, "shortest_Å": 2.86, "mean_Å": 3.17}}, "charge_e": 2.02, "volume_Å³": 13.2, "moment_μB": 0.0, "cell's_moment_μB": 0.5, "atoms_near": "N -0.84 1.86 -0.03; N 1.74 0.25 -1.16; N -0.70 -1.03 -1.71; N -0.85 -0.21 2.03; N 1.93 0.18 1.81; Ti -1.35 1.65 1.90; Ti -1.08 -2.14 1.72; Ti 1.24 -1.29 -2.39; Ti 2.88 0.74 0.31; Ti 0.66 3.08 0.30; Ti -0.75 -2.90 -1.07; Ti 0.73 -0.37 3.32; Ti -3.00 -1.28 -1.09; Ti 1.63 1.61 -2.69"}, "at_the_top": {"neighbours": {"N": {"count": 4, "shortest_Å": 1.96, "mean_Å": 2.16}, "Ti": {"count": 11, "shortest_Å": 2.93, "mean_Å": 3.36}}, "charge_e": 2.11, "volume_Å³": 13.7, "moment_μB": 0.1, "cell's_moment_μB": 0.5}, "moving_most_across_the_top": "the guest", "at_the_end": {"neighbours": {"N": {"count": 6, "shortest_Å": 2.05, "mean_Å": 2.32}, "Ti": {"count": 11, "shortest_Å": 2.83, "mean_Å": 3.26}}, "charge_e": 2.0, "volume_Å³": 12.5, "moment_μB": 0.0, "cell's_moment_μB": 0.3}, "jump_Å": 2.39, "neighbours_left_behind": 6, "other_atoms_that_moved_over_1_Å": [], "band": [[0.0, 0.0], [0.1, 0.22], [0.3, 0.22], [0.6, 0.54], [1.1, 1.18], [1.6, 0.81], [2.0, 0.32], [2.3, -0.16], [2.3, -0.55], [2.4, -0.72]], "moved_with_spin": false, "rise_in_the_cell's_pressure_from_start_to_top_GPa": 0.14, "estimated_change_at_a_relaxed_volume_eV": {"barrier": -0.01}}}], "run_times": ["r²SCAN relaxations and elastic bands in our DFT code, for a hop into a vacancy, 4 runs (119 atoms): 20 to 43 s each on one H200.", "searches for lower electronic states, and single points in r²SCAN, PBEsol and RPBE, in our DFT code, 6 runs (119 to 120 atoms): 33 to 145 s each on one H200.", "a search for paths on the learned potential PET-MAD-S 1.6, 4 runs (119 atoms): 591 to 683 s each on 4 vCPUs (AMD EPYC).", "r²SCAN relaxations and elastic bands in our DFT code, for a hop into a vacancy, 4 runs (119 atoms): 24 to 62 s each on one H100.", "searches for lower electronic states, and single points in r²SCAN, PBEsol and RPBE, in our DFT code, 9 runs (119 to 120 atoms): 40 to 156 s each on one H100.", "r²SCAN relaxations in our DFT code, of a guest on the host's site, 4 runs (120 atoms): 93 to 162 s each on 8 vCPUs (AMD EPYC, Intel Xeon).", "r²SCAN relaxation of an element's crystal in our DFT code, 2 runs (2 atoms): 12 s each on 8 vCPUs (AMD EPYC).", "PBEsol relaxation of an element's crystal in our DFT code, 2 runs (2 atoms): 8 s each on 8 vCPUs (AMD EPYC).", "RPBE relaxation of an element's crystal in our DFT code, 2 runs (2 atoms): 8 to 9 s each on 8 vCPUs (AMD EPYC)."]}